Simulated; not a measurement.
{"formula": "YFeF6", "space_group": "C2/m", "property": "Bader charges", "method": {"name": "r²SCAN+U+rVV10 (U = 2.5 eV on Fe), with Bader's analysis of the density", "program": "our DFT code", "known_error": "In our tests on over 100 crystals, our DFT code's and VASP's mean charges of an element differed by 0.01 e in the median, and by about 0.3 e at most, in perchlorates, where our DFT code's match a calculation with all the electrons."}, "notes": ["A Bader charge is not an oxidation state: in a salt it's usually smaller, and in an alloy it also counts how the atoms share the space.", "Our own script averages the atoms' charges, and gives any maximum of the density on a bond between two like atoms of a non-metal or metalloid to those atoms.", "The remaining notes are on the crystal's structure and ground state.", "In our tests on five chlorides and bromides, the gap in r²SCAN with a U was up to 1.5 eV too narrow. We have tested no fluoride, whose gap may be several eV too narrow.", "r²SCAN+U+rVV10 can choose the wrong magnetic order, or give one to a crystal that really has none."], "caution": "The crystal's structure or ground state is in some doubt; see the notes after the results.", "structure": {"cell": {"a": 5.307, "b": 7.851, "c": 5.104, "beta": 101.34}, "sites": [["Y", "2a", 0, 0, 0], ["Fe", "2d", 0, 0.5, 0.5], ["F", "4i", 0.2269, 0, 0.6941], ["F", "8j", 0.195, 0.3395, 0.7552]], "relaxed_in": "r²SCAN+U+rVV10 (U = 2.5 eV on Fe)", "starting_structure": "a calculated one from the Alexandria database"}, "values": {"mean_charges_e": {"Y": 2.44, "Fe": 2.16, "F": -0.77}, "mean_basin_volumes_Å3": {"Y": 12.6, "Fe": 7.2, "F": 14.1}}, "ground_state": {"method": "r²SCAN+U+rVV10", "program": "our DFT code", "energy_above_hull_meV_per_atom": 133, "magnetic_order": "antiferromagnetic"}, "notes_on_the_results": {"notes": ["The remaining notes are on the crystal's structure and ground state.", "Another structure of this formula, one from Alexandria in space group Fm-3m, lies 39 meV per atom below the crystal."]}, "run_times": {"this_property": ["Our DFT code, r²SCAN+U+rVV10 single point with Bader charges (16 atoms, 196 k-points, spin-polarised): 23 s on 16 vCPUs (Intel Xeon)."]}}